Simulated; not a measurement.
{"formula": "RuRh", "space_group": "P-6m2", "property": "plasma frequency and Fermi velocity", "method": {"name": "r²SCAN", "program": "The DFT code and BoltzTraP2 26.3.1", "known_error": "In our tests on 28 metals, its plasma frequencies missed the measured ones by 13% in the median and were mostly too high, most of all in the magnets Fe and FeSn, at 1.7 and 2.6 times the measured."}, "notes": ["BoltzTraP2 interpolated the bands from 3472 irreducible k-points. The sums over the Fermi surface are at 300 K, without spin–orbit coupling. The plasma frequency is Drude's, unscreened. All electrons are taken to have one mean free path λ, which isn't calculated. Correlations that make electrons heavier are left out."], "structure": {"cell": {"a": 2.702, "c": 4.3}, "sites": [["Ru", "1a", 0, 0, 0], ["Rh", "1d", "1/3", "2/3", 0.5]], "relaxed_in": "r²SCAN", "starting_structure": "a calculated one from the Materials Project"}, "values": {"plasma_frequency_eV": 7.73, "rms_fermi_velocity_1e5_m_per_s": 5.46, "resistivity_times_mean_free_path_1e-16_ohm_m2": 4.86, "lowest_plasma_frequency_eV": 7.16, "highest_plasma_frequency_eV": 8.0, "resistivity_times_mean_free_path_along_best_axis_1e-16_ohm_m2": 4.7, "resistivity_times_mean_free_path_along_worst_axis_1e-16_ohm_m2": 5.24}, "ground_state": {"method": "r²SCAN", "program": "dft", "energy_above_hull_meV_per_atom": 40, "magnetic_order": "none"}, "notes_on_the_results": {"notes": ["The plasma frequency is 8.00 eV in the ab plane and 7.16 along c, with a root mean square of 7.73. On their own k-mesh, these sums have 1.04 states per eV and atom at the Fermi level.", "The resistivity times λ is 4.70 × 10⁻¹⁶ Ω m² in the ab plane and 5.24 along c, with a harmonic mean of 4.86.", "The remaining notes are on the crystal's structure and ground state.", "The crystal lies 40 meV per atom above another structure of this formula, one from Alexandria in space group P-3m1."]}, "run_times": {"this_property": ["r²SCAN single point with band energies, 8 runs (2 atoms, 2,025 k-points): from 8 s (bands at 198 k-points) to 15 s (bands at 1,736 k-points) on 4 vCPUs (AMD EPYC), summing to 84 s.", "BoltzTraP2, band interpolation and Boltzmann transport, 3 runs (2 atoms, 6 bands): from 20 s (198 irreducible k-points) to 21 s (1,254 irreducible k-points) on 4 vCPUs, summing to 61 s.", "BoltzTraP2, band interpolation and Boltzmann transport (2 atoms, 6 bands, 3,472 irreducible k-points): 2.5 min on 32 vCPUs (AMD EPYC).", "Together these used 91 vCPU-minutes."]}}